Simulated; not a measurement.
{"formula": "PtPb", "space_group": "P6_3/mmc", "property": "relaxed structure and ground state", "method": {"name": "vdW-DF-cx", "program": "VASP 6.6.1", "in_general": "The crystal is relaxed with density functional theory in VASP, a plane-wave PAW code, using vdW-DF-cx, a nonlocal van der Waals functional, with spin. DFT starts from a learned potential's guess (PET-MAD or PET-OMat) where that lies near the starting structure, and from the starting structure too where the guess goes far. A few collinear magnetic orders are tried wherever a moment survives, and the relaxation keeps the starting symmetry unless such an order lowers it. All this is at 0 K, for perfectly ordered crystals, without zero-point energy, spin–orbit coupling or a Hubbard U. VASP gives the energies, forces and stresses, and our own optimiser moves the atoms and the cell, with the stress corrected for the finite cutoff."}, "structure": {"cell": {"a": 4.311, "c": 5.494}, "sites": [["Pt", "2a", 0, 0, 0], ["Pb", "2c", "1/3", "2/3", 0.25]], "relaxed_in": "vdW-DF-cx", "starting_structure": "a calculated one from the Materials Project", "before_relaxation": {"space_group": "P6_3/mmc", "cell": {"a": 4.327, "c": 5.525}, "sites": [["Pt", "2a", 0, 0, 0], ["Pb", "2c", "1/3", "2/3", 0.25]]}}, "values": {"volume_Å3_per_atom": 22.1, "density_g_per_cm3": 15.11, "formation_energy_eV_per_atom": -0.18, "band_gap_eV": 0.0, "magnetic_order": "none"}, "notes_on_the_results": {"notes": ["Relaxed PtPb: space group P6_3/mmc, 4 atoms in the primitive cell, 22.10 Å³ per atom, 15.11 g/cm³", "Neighbours: Pt has 2 Pt at 2.75 Å and 6 Pb at 2.84 Å. Pb has 6 Pt at 2.84 Å. The shortest Pb–Pb distance is 3.71 Å.", "Formation energy: −0.180 eV per atom, from fcc Pt (space group Fm-3m) and fcc Pb (space group Fm-3m).", "Magnetism: no moments. No lower state came from starting with parallel or opposed spins.", "Band gap (vdW-DF-cx): none, so it is a metal. The density of states at the Fermi level, averaged over about 0.1 eV, is 0.51 per eV per atom."]}, "run_times": {"this_calculation": ["VASP, vdW-DF-cx single point, 8 runs (light settings): from 21 s (4 atoms, 384 k-points) to 2.3 min (8 atoms, 192 k-points, spin-polarised) on 16 vCPUs, summing to 9.8 min.", "The learned potential PET-OMat, finite-difference Hessian to precondition DFT's relaxation, 2 runs (4 atoms): 9 to 11 s each on 4 vCPUs (AMD EPYC).", "VASP, vdW-DF-cx relaxation, 2 runs (4 atoms, 3 steps): 91 s (294 k-points) and 3.8 min (1,470 k-points) on 16 vCPUs (AMD EPYC).", "VASP, vdW-DF-cx single point with band energies (4 atoms, 567 k-points, bands at 114 k-points): 73 s on 16 vCPUs (AMD EPYC).", "Together these used 4.4 vCPU-hours."]}}